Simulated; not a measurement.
{"formula": "Al2SiO5", "space_group": "Pnma", "property": "shifts of the vibrations at Γ with pressure", "method": {"name": "harmonic modes at Γ, from force constants by perturbation theory in r²SCAN, in cells with 2% less and more volume, with the shape and atoms relaxed", "program": "The DFT code, with our own scripts for the modes and their slopes", "known_error": "In our tests on 14 insulators without moments, half of 62 measured slopes, all under 10 cm⁻¹ per GPa, were met within 0.4, and nine in ten within 1.1."}, "notes": ["A Grüneisen parameter is −d ln ν/d ln V, and a slope is that times the frequency over the bulk modulus, both at zero pressure and 0 K.", "In our tests, two codes' Grüneisen parameters differed by up to 0.15 for lines above 170 cm⁻¹, and mostly by up to 0.4 for those from 90 to 150, and none under 90 was compared. For a line near 90 cm⁻¹ that pressure softens fast, they were −5.9 and −4.4.", "Polar modes are taken at their transverse frequencies.", "The remaining notes are on the crystal's structure and ground state.", "The gap in r²SCAN is typically 20 to 30% too narrow, by our tests."], "structure": {"cell": {"a": 7.68, "b": 5.767, "c": 7.499}, "sites": [["Al", "4a", 0, 0, 0], ["Al", "4c", 0.1549, 0.25, 0.3575], ["Si", "4c", 0.3403, 0.25, 0.8464], ["O", "4c", 0.0017, 0.25, 0.5231], ["O", "4c", 0.0665, 0.25, 0.1431], ["O", "4c", 0.4091, 0.25, 0.6399], ["O", "8d", 0.2227, 0.0143, 0.8742]], "relaxed_in": "r²SCAN", "starting_structure": "a measured one from the Crystallography Open Database"}, "values": {"highest_mode_slope_cm-1_per_GPa": 4.0, "highest_mode_gruneisen_parameter": 0.58, "least_gruneisen_parameter_of_modes_from_50_cm-1": -1.24, "modes": [{"frequency_cm-1": 115, "symmetry": "B1u", "allowed_in": "infrared", "gruneisen_parameter": -0.7, "slope_cm-1_per_GPa": -0.5, "kinetic_energy_and_motion": "O 65%, Al 20%"}, {"frequency_cm-1": 144, "symmetry": "Ag", "allowed_in": "Raman", "gruneisen_parameter": -0.1, "slope_cm-1_per_GPa": -0.1, "kinetic_energy_and_motion": "O 82%"}, {"frequency_cm-1": 145, "symmetry": "Au", "allowed_in": "neither Raman nor infrared", "gruneisen_parameter": -0.8, "slope_cm-1_per_GPa": -0.7, "kinetic_energy_and_motion": "O 75%"}, {"frequency_cm-1": 150, "symmetry": "B3u", "allowed_in": "infrared", "gruneisen_parameter": 0.0, "slope_cm-1_per_GPa": 0.0, "kinetic_energy_and_motion": "O 62%, Al 28%"}, {"frequency_cm-1": 163, "symmetry": "B2g", "allowed_in": "Raman", "gruneisen_parameter": -0.8, "slope_cm-1_per_GPa": -0.8, "kinetic_energy_and_motion": "O 81%"}, {"frequency_cm-1": 187, "symmetry": "B2g", "allowed_in": "Raman", "gruneisen_parameter": -1.24, "slope_cm-1_per_GPa": -1.4, "kinetic_energy_and_motion": "O 66%, Si 18%, Al 16%"}, {"frequency_cm-1": 190, "symmetry": "B3u", "allowed_in": "infrared", "gruneisen_parameter": 0.33, "slope_cm-1_per_GPa": 0.4, "kinetic_energy_and_motion": "O 69%, Al 19%"}, {"frequency_cm-1": 195, "symmetry": "B2u", "allowed_in": "infrared", "gruneisen_parameter": -1.06, "slope_cm-1_per_GPa": -1.2, "kinetic_energy_and_motion": "O 91%"}, {"frequency_cm-1": 210, "symmetry": "B3g", "allowed_in": "Raman", "gruneisen_parameter": 0.55, "slope_cm-1_per_GPa": 0.7, "kinetic_energy_and_motion": "O 37%, Al 37%, Si 27%"}, {"frequency_cm-1": 217, "symmetry": "B1g", "allowed_in": "Raman", "gruneisen_parameter": 0.69, "slope_cm-1_per_GPa": 0.9, "kinetic_energy_and_motion": "Al 37%, O 35%, Si 28%"}, {"frequency_cm-1": 236, "symmetry": "Ag", "allowed_in": "Raman", "gruneisen_parameter": -0.72, "slope_cm-1_per_GPa": -1.0, "kinetic_energy_and_motion": "O 56%, Si 30%"}, {"frequency_cm-1": 242, "symmetry": "Au", "allowed_in": "neither Raman nor infrared", "gruneisen_parameter": 0.98, "slope_cm-1_per_GPa": 1.4, "kinetic_energy_and_motion": "Al 55%, O 40%"}, {"frequency_cm-1": 247, "symmetry": "Au", "allowed_in": "neither Raman nor infrared", "gruneisen_parameter": -0.41, "slope_cm-1_per_GPa": -0.6, "kinetic_energy_and_motion": "O 52%, Al 41%"}, {"frequency_cm-1": 259, "symmetry": "B3g", "allowed_in": "Raman", "gruneisen_parameter": -0.41, "slope_cm-1_per_GPa": -0.6, "kinetic_energy_and_motion": "O 95%"}, {"frequency_cm-1": 260, "symmetry": "B2g", "allowed_in": "Raman", "gruneisen_parameter": 0.28, "slope_cm-1_per_GPa": 0.4, "kinetic_energy_and_motion": "O 84%"}, {"frequency_cm-1": 260, "symmetry": "B1u", "allowed_in": "infrared", "gruneisen_parameter": -0.54, "slope_cm-1_per_GPa": -0.8, "kinetic_energy_and_motion": "O 55%, Al 41%"}, {"frequency_cm-1": 267, "symmetry": "B1g", "allowed_in": "Raman", "gruneisen_parameter": -0.14, "slope_cm-1_per_GPa": -0.2, "kinetic_energy_and_motion": "O 95%"}, {"frequency_cm-1": 276, "symmetry": "B2u", "allowed_in": "infrared", "gruneisen_parameter": -0.28, "slope_cm-1_per_GPa": -0.5, "kinetic_energy_and_motion": "O 58%, Al 40%"}, {"frequency_cm-1": 297, "symmetry": "B2u", "allowed_in": "infrared", "gruneisen_parameter": 1.57, "slope_cm-1_per_GPa": 2.8, "kinetic_energy_and_motion": "Al 75%, O 24%"}, {"frequency_cm-1": 301, "symmetry": "B1u", "allowed_in": "infrared", "gruneisen_parameter": 2.05, "slope_cm-1_per_GPa": 3.6, "kinetic_energy_and_motion": "O 57%, Al 43%"}, {"frequency_cm-1": 306, "symmetry": "Ag", "allowed_in": "Raman", "gruneisen_parameter": 0.73, "slope_cm-1_per_GPa": 1.3, "kinetic_energy_and_motion": "O 68%, Al 16%, Si 16%"}, {"frequency_cm-1": 310, "symmetry": "Au", "allowed_in": "neither Raman nor infrared", "gruneisen_parameter": 2.42, "slope_cm-1_per_GPa": 4.4, "kinetic_energy_and_motion": "Al 79%"}, {"frequency_cm-1": 312, "symmetry": "Ag", "allowed_in": "Raman", "gruneisen_parameter": 0.53, "slope_cm-1_per_GPa": 1.0, "kinetic_energy_and_motion": "Al 52%, O 45%"}, {"frequency_cm-1": 315, "symmetry": "B2g", "allowed_in": "Raman", "gruneisen_parameter": -0.09, "slope_cm-1_per_GPa": -0.2, "kinetic_energy_and_motion": "O 47%, Al 39%"}, {"frequency_cm-1": 320, "symmetry": "Au", "allowed_in": "neither Raman nor infrared", "gruneisen_parameter": 0.47, "slope_cm-1_per_GPa": 0.9, "kinetic_energy_and_motion": "Al 58%, O 41%"}, {"frequency_cm-1": 321, "symmetry": "B2u", "allowed_in": "infrared", "gruneisen_parameter": 2.11, "slope_cm-1_per_GPa": 4.0, "kinetic_energy_and_motion": "Al 69%, O 18%"}, {"frequency_cm-1": 327, "symmetry": "B3u", "allowed_in": "infrared", "gruneisen_parameter": 0.09, "slope_cm-1_per_GPa": 0.2, "kinetic_energy_and_motion": "O 57%, Al 41%"}, {"frequency_cm-1": 337, "symmetry": "B1u", "allowed_in": "infrared", "gruneisen_parameter": 0.3, "slope_cm-1_per_GPa": 0.6, "kinetic_energy_and_motion": "Al 39%, O 33%, Si 28%"}, {"frequency_cm-1": 340, "symmetry": "B3u", "allowed_in": "infrared", "gruneisen_parameter": 0.56, "slope_cm-1_per_GPa": 1.1, "kinetic_energy_and_motion": "O 86%"}, {"frequency_cm-1": 347, "symmetry": "B1u", "allowed_in": "infrared", "gruneisen_parameter": 0.44, "slope_cm-1_per_GPa": 0.9, "kinetic_energy_and_motion": "O 84%"}, {"frequency_cm-1": 351, "symmetry": "B3g", "allowed_in": "Raman", "gruneisen_parameter": 1.28, "slope_cm-1_per_GPa": 2.7, "kinetic_energy_and_motion": "O 94%"}, {"frequency_cm-1": 363, "symmetry": "Ag", "allowed_in": "Raman", "gruneisen_parameter": 0.16, "slope_cm-1_per_GPa": 0.3, "kinetic_energy_and_motion": "O 91%"}, {"frequency_cm-1": 374, "symmetry": "B2u", "allowed_in": "infrared", "gruneisen_parameter": 0.79, "slope_cm-1_per_GPa": 1.7, "kinetic_energy_and_motion": "Al 59%, O 40%"}, {"frequency_cm-1": 375, "symmetry": "Au", "allowed_in": "neither Raman nor infrared", "gruneisen_parameter": 0.64, "slope_cm-1_per_GPa": 1.4, "kinetic_energy_and_motion": "O 65%, Al 35%"}, {"frequency_cm-1": 387, "symmetry": "B1g", "allowed_in": "Raman", "gruneisen_parameter": 0.72, "slope_cm-1_per_GPa": 1.6, "kinetic_energy_and_motion": "O 97%"}, {"frequency_cm-1": 391, "symmetry": "B2g", "allowed_in": "Raman", "gruneisen_parameter": 0.85, "slope_cm-1_per_GPa": 2.0, "kinetic_energy_and_motion": "O 54%, Al 30%, Si 16%"}, {"frequency_cm-1": 397, "symmetry": "B3u", "allowed_in": "infrared", "gruneisen_parameter": 0.3, "slope_cm-1_per_GPa": 0.7, "kinetic_energy_and_motion": "Al 49%, O 35%, Si 16%"}, {"frequency_cm-1": 408, "symmetry": "Ag", "allowed_in": "Raman", "gruneisen_parameter": 0.63, "slope_cm-1_per_GPa": 1.5, "kinetic_energy_and_motion": "O 71%, Al 26%"}, {"frequency_cm-1": 422, "symmetry": "B2g", "allowed_in": "Raman", "gruneisen_parameter": 0.74, "slope_cm-1_per_GPa": 1.9, "kinetic_energy_and_motion": "O 76%, Al 23%"}, {"frequency_cm-1": 424, "symmetry": "B1u", "allowed_in": "infrared", "gruneisen_parameter": 0.34, "slope_cm-1_per_GPa": 0.9, "kinetic_energy_and_motion": "O 71%, Al 24%"}, {"frequency_cm-1": 431, "symmetry": "B1g", "allowed_in": "Raman", "gruneisen_parameter": 1.02, "slope_cm-1_per_GPa": 2.6, "kinetic_energy_and_motion": "O 96%"}, {"frequency_cm-1": 437, "symmetry": "B3u", "allowed_in": "infrared", "gruneisen_parameter": 0.32, "slope_cm-1_per_GPa": 0.8, "kinetic_energy_and_motion": "O 61%, Al 26%"}, {"frequency_cm-1": 438, "symmetry": "B3g", "allowed_in": "Raman", "gruneisen_parameter": 0.99, "slope_cm-1_per_GPa": 2.6, "kinetic_energy_and_motion": "O 96%"}, {"frequency_cm-1": 438, "symmetry": "B3u", "allowed_in": "infrared", "gruneisen_parameter": 3.51, "slope_cm-1_per_GPa": 9.1, "kinetic_energy_and_motion": "Al 71%, O 23%"}, {"frequency_cm-1": 453, "symmetry": "B2g", "allowed_in": "Raman", "gruneisen_parameter": 0.52, "slope_cm-1_per_GPa": 1.4, "kinetic_energy_and_motion": "O 66%, Si 30%"}, {"frequency_cm-1": 455, "symmetry": "Ag", "allowed_in": "Raman", "gruneisen_parameter": 0.43, "slope_cm-1_per_GPa": 1.1, "kinetic_energy_and_motion": "O 75%, Si 23%"}, {"frequency_cm-1": 477, "symmetry": "Au", "allowed_in": "neither Raman nor infrared", "gruneisen_parameter": 2.42, "slope_cm-1_per_GPa": 6.8, "kinetic_energy_and_motion": "O 70%, Al 25%"}, {"frequency_cm-1": 481, "symmetry": "B3g", "allowed_in": "Raman", "gruneisen_parameter": 0.41, "slope_cm-1_per_GPa": 1.2, "kinetic_energy_and_motion": "O 94%"}, {"frequency_cm-1": 486, "symmetry": "B2u", "allowed_in": "infrared", "gruneisen_parameter": 1.9, "slope_cm-1_per_GPa": 5.5, "kinetic_energy_and_motion": "O 70%, Al 25%"}, {"frequency_cm-1": 505, "symmetry": "B1u", "allowed_in": "infrared", "gruneisen_parameter": 2.26, "slope_cm-1_per_GPa": 6.8, "kinetic_energy_and_motion": "O 52%, Al 42%"}, {"frequency_cm-1": 523, "symmetry": "B3u", "allowed_in": "infrared", "gruneisen_parameter": 0.49, "slope_cm-1_per_GPa": 1.5, "kinetic_energy_and_motion": "Al 61%, O 22%, Si 16%"}, {"frequency_cm-1": 530, "symmetry": "B1g", "allowed_in": "Raman", "gruneisen_parameter": 0.68, "slope_cm-1_per_GPa": 2.1, "kinetic_energy_and_motion": "O 70%, Si 18%"}, {"frequency_cm-1": 547, "symmetry": "B1u", "allowed_in": "infrared", "gruneisen_parameter": 0.67, "slope_cm-1_per_GPa": 2.2, "kinetic_energy_and_motion": "Al 67%, O 28%"}, {"frequency_cm-1": 556, "symmetry": "Au", "allowed_in": "neither Raman nor infrared", "gruneisen_parameter": 1.03, "slope_cm-1_per_GPa": 3.4, "kinetic_energy_and_motion": "O 61%, Al 36%"}, {"frequency_cm-1": 561, "symmetry": "B2u", "allowed_in": "infrared", "gruneisen_parameter": 1.04, "slope_cm-1_per_GPa": 3.4, "kinetic_energy_and_motion": "O 61%, Al 33%"}, {"frequency_cm-1": 596, "symmetry": "Ag", "allowed_in": "Raman", "gruneisen_parameter": 0.68, "slope_cm-1_per_GPa": 2.4, "kinetic_energy_and_motion": "O 42%, Al 29%, Si 28%"}, {"frequency_cm-1": 600, "symmetry": "B1g", "allowed_in": "Raman", "gruneisen_parameter": 1.14, "slope_cm-1_per_GPa": 4.0, "kinetic_energy_and_motion": "O 97%"}, {"frequency_cm-1": 604, "symmetry": "B1u", "allowed_in": "infrared", "gruneisen_parameter": 0.45, "slope_cm-1_per_GPa": 1.6, "kinetic_energy_and_motion": "Al 50%, Si 32%, O 18%"}, {"frequency_cm-1": 608, "symmetry": "B3u", "allowed_in": "infrared", "gruneisen_parameter": 0.78, "slope_cm-1_per_GPa": 2.8, "kinetic_energy_and_motion": "Al 65%, O 29%"}, {"frequency_cm-1": 615, "symmetry": "B3u", "allowed_in": "infrared", "gruneisen_parameter": 0.7, "slope_cm-1_per_GPa": 2.5, "kinetic_energy_and_motion": "Al 37%, O 37%, Si 27%"}, {"frequency_cm-1": 629, "symmetry": "B1u", "allowed_in": "infrared", "gruneisen_parameter": 0.86, "slope_cm-1_per_GPa": 3.2, "kinetic_energy_and_motion": "Al 78%"}, {"frequency_cm-1": 633, "symmetry": "B2u", "allowed_in": "infrared", "gruneisen_parameter": 1.31, "slope_cm-1_per_GPa": 4.9, "kinetic_energy_and_motion": "O 92%"}, {"frequency_cm-1": 634, "symmetry": "Au", "allowed_in": "neither Raman nor infrared", "gruneisen_parameter": 1.23, "slope_cm-1_per_GPa": 4.6, "kinetic_energy_and_motion": "O 90%"}, {"frequency_cm-1": 640, "symmetry": "B3g", "allowed_in": "Raman", "gruneisen_parameter": 0.62, "slope_cm-1_per_GPa": 2.4, "kinetic_energy_and_motion": "O 53%, Al 26%, Si 21%"}, {"frequency_cm-1": 647, "symmetry": "B2g", "allowed_in": "Raman", "gruneisen_parameter": 0.68, "slope_cm-1_per_GPa": 2.6, "kinetic_energy_and_motion": "O 59%, Si 21%, Al 20%"}, {"frequency_cm-1": 685, "symmetry": "Au", "allowed_in": "neither Raman nor infrared", "gruneisen_parameter": 1.12, "slope_cm-1_per_GPa": 4.5, "kinetic_energy_and_motion": "Al 52%, O 39%"}, {"frequency_cm-1": 689, "symmetry": "B2u", "allowed_in": "infrared", "gruneisen_parameter": 1.14, "slope_cm-1_per_GPa": 4.6, "kinetic_energy_and_motion": "Al 51%, O 41%"}, {"frequency_cm-1": 692, "symmetry": "B3g", "allowed_in": "Raman", "gruneisen_parameter": 1.38, "slope_cm-1_per_GPa": 5.6, "kinetic_energy_and_motion": "O 71%, Al 28%"}, {"frequency_cm-1": 706, "symmetry": "B1g", "allowed_in": "Raman", "gruneisen_parameter": 1.09, "slope_cm-1_per_GPa": 4.5, "kinetic_energy_and_motion": "O 54%, Al 43%"}, {"frequency_cm-1": 714, "symmetry": "Ag", "allowed_in": "Raman", "gruneisen_parameter": 0.86, "slope_cm-1_per_GPa": 3.6, "kinetic_energy_and_motion": "O 57%, Al 29%"}, {"frequency_cm-1": 714, "symmetry": "B1u", "allowed_in": "infrared", "gruneisen_parameter": 0.82, "slope_cm-1_per_GPa": 3.5, "kinetic_energy_and_motion": "O 74%, Al 20%"}, {"frequency_cm-1": 731, "symmetry": "B3u", "allowed_in": "infrared", "gruneisen_parameter": 0.77, "slope_cm-1_per_GPa": 3.3, "kinetic_energy_and_motion": "O 61%, Al 29%"}, {"frequency_cm-1": 772, "symmetry": "B2g", "allowed_in": "Raman", "gruneisen_parameter": 0.94, "slope_cm-1_per_GPa": 4.3, "kinetic_energy_and_motion": "O 73%, Al 21%"}, {"frequency_cm-1": 788, "symmetry": "B2g", "allowed_in": "Raman", "gruneisen_parameter": 1.32, "slope_cm-1_per_GPa": 6.1, "kinetic_energy_and_motion": "O 75%, Al 18%"}, {"frequency_cm-1": 793, "symmetry": "Ag", "allowed_in": "Raman", "gruneisen_parameter": 1.29, "slope_cm-1_per_GPa": 6.1, "kinetic_energy_and_motion": "O 80%"}, {"frequency_cm-1": 816, "symmetry": "B1u", "allowed_in": "infrared", "gruneisen_parameter": 1.24, "slope_cm-1_per_GPa": 6.0, "kinetic_energy_and_motion": "O 78%, Al 20%"}, {"frequency_cm-1": 820, "symmetry": "B3u", "allowed_in": "infrared", "gruneisen_parameter": 1.22, "slope_cm-1_per_GPa": 5.9, "kinetic_energy_and_motion": "O 75%, Al 20%"}, {"frequency_cm-1": 873, "symmetry": "Ag", "allowed_in": "Raman", "gruneisen_parameter": 1.03, "slope_cm-1_per_GPa": 5.3, "kinetic_energy_and_motion": "O 72%, Si 27%; stretches Si–O"}, {"frequency_cm-1": 885, "symmetry": "B1u", "allowed_in": "infrared", "gruneisen_parameter": 0.96, "slope_cm-1_per_GPa": 5.0, "kinetic_energy_and_motion": "O 68%, Si 30%; stretches Si–O"}, {"frequency_cm-1": 898, "symmetry": "B3g", "allowed_in": "Raman", "gruneisen_parameter": 1.12, "slope_cm-1_per_GPa": 5.9, "kinetic_energy_and_motion": "O 60%, Si 40%; stretches Si–O"}, {"frequency_cm-1": 899, "symmetry": "Au", "allowed_in": "neither Raman nor infrared", "gruneisen_parameter": 1.05, "slope_cm-1_per_GPa": 5.6, "kinetic_energy_and_motion": "O 56%, Si 43%; stretches Si–O"}, {"frequency_cm-1": 900, "symmetry": "B2u", "allowed_in": "infrared", "gruneisen_parameter": 1.07, "slope_cm-1_per_GPa": 5.7, "kinetic_energy_and_motion": "O 56%, Si 43%; stretches Si–O"}, {"frequency_cm-1": 901, "symmetry": "B3u", "allowed_in": "infrared", "gruneisen_parameter": 1.03, "slope_cm-1_per_GPa": 5.5, "kinetic_energy_and_motion": "O 83%; stretches Si–O"}, {"frequency_cm-1": 906, "symmetry": "B2g", "allowed_in": "Raman", "gruneisen_parameter": 0.9, "slope_cm-1_per_GPa": 4.8, "kinetic_energy_and_motion": "O 76%, Si 18%; stretches Si–O"}, {"frequency_cm-1": 907, "symmetry": "B1g", "allowed_in": "Raman", "gruneisen_parameter": 1.06, "slope_cm-1_per_GPa": 5.7, "kinetic_energy_and_motion": "O 56%, Si 44%; stretches Si–O"}, {"frequency_cm-1": 954, "symmetry": "B3u", "allowed_in": "infrared", "gruneisen_parameter": 1.13, "slope_cm-1_per_GPa": 6.4, "kinetic_energy_and_motion": "O 72%, Si 26%; stretches Si–O"}, {"frequency_cm-1": 956, "symmetry": "B1u", "allowed_in": "infrared", "gruneisen_parameter": 1.13, "slope_cm-1_per_GPa": 6.4, "kinetic_energy_and_motion": "O 80%, Si 17%; stretches Si–O"}, {"frequency_cm-1": 962, "symmetry": "Ag", "allowed_in": "Raman", "gruneisen_parameter": 1.08, "slope_cm-1_per_GPa": 6.1, "kinetic_energy_and_motion": "O 83%; stretches Si–O"}, {"frequency_cm-1": 1038, "symmetry": "B2g", "allowed_in": "Raman", "gruneisen_parameter": 0.99, "slope_cm-1_per_GPa": 6.1, "kinetic_energy_and_motion": "O 68%, Si 26%; stretches Si–O"}, {"frequency_cm-1": 1133, "symmetry": "Ag", "allowed_in": "Raman", "gruneisen_parameter": 0.62, "slope_cm-1_per_GPa": 4.2, "kinetic_energy_and_motion": "O 77%, Si 20%; stretches Si–O"}, {"frequency_cm-1": 1138, "symmetry": "B2g", "allowed_in": "Raman", "gruneisen_parameter": 0.63, "slope_cm-1_per_GPa": 4.2, "kinetic_energy_and_motion": "O 76%, Si 22%; stretches Si–O"}, {"frequency_cm-1": 1171, "symmetry": "B3u", "allowed_in": "infrared", "gruneisen_parameter": 0.57, "slope_cm-1_per_GPa": 3.9, "kinetic_energy_and_motion": "O 77%, Si 17%; stretches Si–O"}, {"frequency_cm-1": 1179, "symmetry": "B1u", "allowed_in": "infrared", "gruneisen_parameter": 0.58, "slope_cm-1_per_GPa": 4.0, "kinetic_energy_and_motion": "O 76%, Si 19%; stretches Si–O"}], "bulk_modulus_GPa": 169, "percent_change_of_axes_for_1_percent_of_volume": {"a": 0.48, "b": 0.19, "c": 0.33}}, "measured": ["Measured: bulk modulus 166.4 GPa (sillimanite, single crystal, Reuss average of single-crystal stiffnesses, Brillouin scattering).", "Measured: bulk modulus 170.8 GPa (sillimanite, single crystal, 298 K, adiabatic).", "Measured: bulk modulus 164 GPa (sillimanite, with K' = 5.0)."], "ground_state": {"method": "r²SCAN", "program": "dft", "energy_above_hull_meV_per_atom": 0, "magnetic_order": "none"}, "notes_on_the_results": {"notes": ["A separate calculation of its harmonic spectrum, by frozen waves, found no imaginary mode at its own wavevectors."]}, "run_times": {"this_property": ["r²SCAN relaxation in a fixed cell, 6 runs (32 atoms, 120 k-points): from 11 s (3 steps) to 23 s (5 steps) on 16 vCPUs (AMD EPYC), summing to 1.8 min.", "r²SCAN DFPT Γ-point phonons with their ground state, 3 runs (32 atoms, 36 k-points): 39 to 47 s each on 16 vCPUs (AMD EPYC), summing to 2.2 min.", "Together these used 63 vCPU-minutes."]}}